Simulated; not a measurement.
{"formula": "DyAs", "space_group": "Fm-3m", "property": "plasma frequency and Fermi velocity", "method": {"name": "r²SCAN", "program": "Our DFT code and BoltzTraP2 26.3.1", "known_error": "In our tests on 28 metals, its plasma frequencies missed the measured ones by 13% in the median and were mostly too high, most of all in the magnets Fe and FeSn, at 1.7 and 2.6 times the measured."}, "notes": ["BoltzTraP2 interpolated the bands from 145 irreducible k-points. The sums over the Fermi surface are at 300 K, without spin–orbit coupling. The plasma frequency is Drude's, unscreened. All electrons are taken to have one mean free path λ, which isn't calculated. Correlations that make electrons heavier are left out.", "The remaining notes are on the crystal's structure and ground state.", "Dy is calculated as trivalent, with its 4f electrons held in the core, so their moment and levels are left out. Its PAW file is pslibrary's, regenerated with an added f projector that was set by agreement with VASP."], "values": {"plasma_frequency_eV": 2.04, "rms_fermi_velocity_1e5_m_per_s": 6.84, "resistivity_times_mean_free_path_1e-16_ohm_m2": 82.6}, "structure": {"cell": {"a": 5.803}, "sites": [["Dy", "4a", 0, 0, 0], ["As", "4b", 0.5, 0.5, 0.5]], "relaxed_in": "r²SCAN", "starting_structure": "a measured one from the Crystallography Open Database"}, "ground_state": {"method": "r²SCAN", "program": "our DFT code", "energy_above_hull_meV_per_atom": 0, "magnetic_order_without_4f_moments": "none"}, "notes_on_the_results": {"notes": ["On their own k-mesh, these sums have 0.083 states per eV and atom at the Fermi level."]}, "run_times": {"this_property": ["Our DFT code, r²SCAN single point with band energies, 3 runs (2 atoms, 1,024 k-points): from 5 s (bands at 56 k-points) to 6 s (bands at 320 k-points) on 4 vCPUs (AMD EPYC), summing to 16 s.", "BoltzTraP2, band interpolation and Boltzmann transport, 2 runs (2 atoms, 4 bands): 8 s (56 irreducible k-points) and 8 s (145 irreducible k-points) on 4 vCPUs (AMD EPYC).", "Together these used 2.1 vCPU-minutes."]}}